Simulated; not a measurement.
{"formula": "RbInThCl6", "space_group": "P-31c", "property": "Bader charges", "method": {"name": "r²SCAN+rVV10, with Bader's analysis of the density", "program": "our DFT code", "known_error": "In our tests on over 100 crystals, our DFT code's and VASP's mean charges of an element differed by 0.01 e in the median, and by about 0.3 e at most, in perchlorates, where our DFT code's match a calculation with all the electrons."}, "notes": ["A Bader charge is not an oxidation state: in a salt it's usually smaller, and in an alloy it also counts how the atoms share the space.", "Our own script averages the atoms' charges, and gives any maximum of the density on a bond between two like atoms of a non-metal or metalloid to those atoms.", "The values leave out spin–orbit coupling.", "The remaining notes are on the crystal's structure and ground state.", "The gap of a halide in r²SCAN+rVV10 is typically 25 to 35% too narrow, by our tests."], "values": {"mean_charges_e": {"Rb": 0.88, "In": 0.85, "Th": 2.61, "Cl": -0.72}, "mean_basin_volumes_Å3": {"Rb": 29.1, "In": 32.7, "Th": 20.2, "Cl": 36.0}}, "structure": {"cell": {"a": 7.977, "c": 11.365}, "sites": [["Rb", "2c", "1/3", "2/3", 0.25], ["In", "2b", 0, 0, 0], ["Th", "2d", "2/3", "1/3", 0.25], ["Cl", "12i", 0.0555, 0.3833, 0.6185]], "relaxed_in": "r²SCAN+rVV10", "starting_structure": "a calculated one from the Alexandria database"}, "ground_state": {"method": "r²SCAN+rVV10", "program": "our DFT code", "energy_above_hull_meV_per_atom": 86, "magnetic_order": "none"}, "notes_on_the_results": {"notes": ["The basins leave out 5% of the cell, where the density is under 0.001 electrons per bohr³."]}, "run_times": {"this_property": ["Our DFT code, r²SCAN+rVV10 single point with Bader charges (18 atoms, 81 k-points): 21 s on 16 vCPUs (Intel Xeon)."]}}